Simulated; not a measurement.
{"material": "HfO2 with Si on 6.25% of the cation sites and Ti on 6.25% of the cation sites, stress-free", "series": ["Fluorite oxides with 2 Si on cation sites and 2 Ti on cation sites, in a cell of 32 formula units, stress-free: the host changes", "HfO2 with 2 Si on cation sites and 2 X on cation sites, in a cell of 32 formula units, stress-free: the element X changes", "HfO2 with n Si on cation sites and n Ti on cation sites, in a cell of 32 formula units, stress-free: the number n changes"], "method": "Plane-wave PAW DFT in our DFT code, with static nuclei, in a neutral periodic cell of 32 formula units, Hf28Si2Ti2O64. Structures were searched with the learned potential PET-MAD, which also proposed the steps, and relaxed on r²SCAN+rVV10's forces at the k-point (¼, ¼, ¼). Values in r²SCAN, PBEsol and LDA are each relaxed again in that functional, on its own lattice, and HSE06's are single points on the r²SCAN+rVV10 structures. Energies, gaps and charges are taken on four k-points that include Γ, after a search for lower electronic states, which also tries spin in the main method, and in the others if the gap is narrow. A gap is between the last filled and the first empty level there, a defect's included. The smooth cutoff is centred at 570 eV, or 510 eV in HSE06. The cell's edges are free and its angles held, but for the monoclinic phase's own. The polar phase's long axis is a, its polar and spacer layers alternate along b, and its polar axis is c. Space groups are those of the pure oxides. Each phase was tested for a plateau by relaxing its atoms further, towards 0.001 eV/Å, and then its cell if they moved, and any fall of over 0.5 meV per formula unit was kept. The cations are in one fixed quasi-random arrangement. Coordinations are Hoppe's effective ones, with their weighted bond lengths. The search for the tetragonal phase leans against forms in which Hf and Zr lose their eighth bond, and of two searches for a sevenfold phase, one that keeps it whole is preferred to one that half collapses. Two cells' levels are lined up by the mean electrostatic potential at their O atoms. There is no vibrational, surface or interface energy.", "known_errors": ["The checks against measurements give mean differences, for r²SCAN+rVV10 unless another method is named. Our marks were set beforehand. A value's is in brackets, and changes between compositions or stresses have to be within 50% of their size, with 80% going the right way.", "The polar phase's lattice constants, against measured ones of HfO2 with Ce, Y or Zr and of ZrO2: 0.6% off on 16 values (mark 1%). This met our marks.", "The HSE06 gap, against a film of Hf0.5Zr0.5O2: 6% too high on 1 value (mark 10%). This met our marks.", "The tetragonal phase's energy over the monoclinic's at 0 K, against the heats of that change in hot HfO2 and ZrO2: 28% too high on 2 values (mark 30%); the change is 98% off. This missed our marks.", "Whether the dopants with which one lab found a high remanent polarisation (Y, La, Sr, Ba, Nd, Sm and Er) favour polar over monoclinic HfO2, at 6.25%, more than those with a low one (Al, Ga, In, Mg, Co and Ni): 42 of 42 pairs go the right way. This met our marks. The order within either group wasn't tested.", "Which way HfO2's phases move with more Y, Sr, Ba, Mg or Ce, against experiment: 5 of 6 go the right way. This met our marks. The wrong one is Mg's.", "Other dopants weren't checked, nor the effects of vacancies or strain.", "VASP's r²SCAN+rVV10 differs by 6% on 23 energies (of 36 meV per formula unit on average).", "In undoped crystals, on 33 energies (of 47 meV per formula unit on average), the differences from the RPA are 6% for r²SCAN+rVV10, 33% for r²SCAN, 13% for PBEsol, 35% for LDA and 50% for HSE06.", "A doped cell's stress-free phases are searched twice, the second time harder. So a lower form may remain.", "Another quasi-random arrangement of the dopants changed 84 energies between phases by 24% on average, and 28 meV per formula unit at most."], "doubts": ["Some of these results are doubtful; see the notes after them."], "energy_over_the_polar_phase_meV_per_formula_unit": {"monoclinic (P2₁/c)": {"r²SCAN+rVV10": -30.0, "r²SCAN": -38.7, "PBEsol": -47.5, "LDA": -45.4, "HSE06": -43.6, "methods_agree_on_the_sign": "yes"}, "antipolar orthorhombic (Pbca)": {"r²SCAN+rVV10": 22.8, "r²SCAN": 36.7, "PBEsol": 22.5, "LDA": 11.6, "HSE06": 45.5, "methods_agree_on_the_sign": "yes"}, "tetragonal (P4₂/nmc)": {"r²SCAN+rVV10": -24.8, "r²SCAN": -20.8, "PBEsol": -14.8, "LDA": -20.9, "HSE06": -19.3, "methods_agree_on_the_sign": "yes"}, "non-polar orthorhombic (Pbcn)": {"r²SCAN+rVV10": 16.6, "r²SCAN": -7.4, "PBEsol": 15.7, "HSE06": -21.9, "methods_agree_on_the_sign": "no among these, but there is no value in LDA"}}, "lowest_of_these": {"r²SCAN+rVV10": "monoclinic", "r²SCAN": "monoclinic", "PBEsol": "monoclinic", "LDA": "monoclinic", "HSE06": "monoclinic"}, "r²SCAN+rVV10_over_the_polar_phase_in_two_other_quasi_random_arrangements_searched_once_meV_per_formula_unit": [{"monoclinic": -50.9, "antipolar": -1.1, "tetragonal": -17.1, "Pbcn": 17.7}, {"monoclinic": -39.5, "antipolar": 13.4, "tetragonal": -26.5, "Pbcn": 14.8}], "changes": {"from": "HfO2, stress-free", "the monoclinic (P2₁/c) phase's energy over the polar phase's, in meV per formula unit": {"r²SCAN+rVV10": 14.2, "r²SCAN": 23.0, "PBEsol": 13.3, "LDA": 4.2, "HSE06": 25.7, "methods_agree_on_the_sign": "yes"}, "the antipolar orthorhombic (Pbca) phase's energy over the polar phase's, in meV per formula unit": {"r²SCAN+rVV10": 42.6, "r²SCAN": 52.7, "PBEsol": 39.2, "LDA": 30.2, "HSE06": 58.9, "methods_agree_on_the_sign": "yes"}, "the tetragonal (P4₂/nmc) phase's energy over the polar phase's, in meV per formula unit": {"r²SCAN+rVV10": -106.1, "r²SCAN": -103.5, "PBEsol": -90.1, "LDA": -89.2, "HSE06": -96.5, "methods_agree_on_the_sign": "yes"}, "the non-polar orthorhombic (Pbcn) phase's energy over the polar phase's, in meV per formula unit": {"r²SCAN+rVV10": -49.3, "r²SCAN": -27.8, "PBEsol": -46.9, "HSE06": -17.8, "methods_agree_on_the_sign": "yes among these, but there is no value in LDA"}, "the polar phase's gap, in eV": {"r²SCAN+rVV10": -1.55, "r²SCAN": -1.45, "PBEsol": -1.34, "LDA": -1.42, "HSE06": -1.4, "methods_agree_on_the_sign": "yes"}, "the polar phase's last filled and first empty levels, in eV": {"HSE06": [0.02, -1.38]}}, "phases": {"polar orthorhombic (Pca2₁)": {"search": "PET-MAD relaxed 51 starts, of which 43 kept this phase, and r²SCAN+rVV10 refined 2.", "r²SCAN+rVV10": {"a_b_c_A": [5.3, 4.967, 5.022], "volume_per_cation_site_A3": 33.05, "by_element": {"Si": {"coordination": 4.9, "bond_A": 1.762, "bader_charge_e": 3.31}, "Hf": {"coordination": 6.3, "bond_A": 2.108, "bader_charge_e": 2.73}, "Ti": {"coordination": 5.4, "bond_A": 1.951, "bader_charge_e": 2.36}, "O": {"coordination": 2.9, "bond_A": 2.057, "bader_charge_e": -1.37}}, "mean_anion_shifts_from_fluorite_A": {"tetragonal_along_a": 0.415, "polar_along_c": 0.155, "antipolar_along_c": 0.247}, "rms_shift_from_the_pure_phase_A": 0.29}, "r²SCAN": {"a_b_c_A": [5.339, 4.97, 5.042]}, "PBEsol": {"a_b_c_A": [5.291, 4.968, 5.018]}, "LDA": {"a_b_c_A": [5.218, 4.934, 4.97]}, "gap_eV": {"r²SCAN+rVV10": 3.43, "r²SCAN": 3.53, "PBEsol": 3.04, "LDA": 2.95, "HSE06": 4.74}}, "monoclinic (P2₁/c)": {"search": "PET-MAD relaxed 59 starts, of which 59 kept this phase, and r²SCAN+rVV10 refined 5.", "r²SCAN+rVV10": {"a_b_c_A": [5.304, 5.053, 5.088], "angles_deg": [90.0, 90.0, 98.8], "volume_per_cation_site_A3": 33.69, "by_element": {"Si": {"coordination": 4.9, "bond_A": 1.783, "bader_charge_e": 3.29}, "Hf": {"coordination": 6.5, "bond_A": 2.11, "bader_charge_e": 2.72}, "Ti": {"coordination": 5.8, "bond_A": 1.993, "bader_charge_e": 2.36}, "O": {"coordination": 3.1, "bond_A": 2.067, "bader_charge_e": -1.37}}}, "r²SCAN": {"a_b_c_A": [5.325, 5.069, 5.098], "angles_deg": [90.0, 90.0, 98.9]}, "PBEsol": {"a_b_c_A": [5.285, 5.051, 5.102], "angles_deg": [90.0, 90.0, 99.2]}, "LDA": {"a_b_c_A": [5.224, 5.004, 5.065], "angles_deg": [90.0, 90.0, 99.1]}, "gap_eV": {"r²SCAN+rVV10": 3.38, "r²SCAN": 3.35, "PBEsol": 2.99, "LDA": 3.03, "HSE06": 4.7}, "last_filled_and_first_empty_levels'_shifts_from_the_polar_phase_eV": {"HSE06": [0.08, 0.04]}}, "antipolar orthorhombic (Pbca)": {"search": "PET-MAD relaxed 51 starts, of which 51 kept this phase, and r²SCAN+rVV10 refined 2.", "r²SCAN+rVV10": {"a_b_c_A": [5.168, 4.948, 5.036], "volume_per_cation_site_A3": 32.19, "by_element": {"Si": {"coordination": 4.8, "bond_A": 1.766, "bader_charge_e": 3.28}, "Hf": {"coordination": 6.7, "bond_A": 2.127, "bader_charge_e": 2.73}, "Ti": {"coordination": 6.0, "bond_A": 2.016, "bader_charge_e": 2.34}, "O": {"coordination": 3.1, "bond_A": 2.075, "bader_charge_e": -1.37}}}, "r²SCAN": {"a_b_c_A": [5.178, 4.962, 5.052]}, "PBEsol": {"a_b_c_A": [5.167, 4.948, 5.033]}, "LDA": {"a_b_c_A": [5.126, 4.906, 4.985]}, "gap_eV": {"r²SCAN+rVV10": 3.17, "r²SCAN": 3.17, "PBEsol": 2.81, "LDA": 2.82, "HSE06": 4.44}, "last_filled_and_first_empty_levels'_shifts_from_the_polar_phase_eV": {"HSE06": [0.2, -0.1]}}, "tetragonal (P4₂/nmc)": {"search": "PET-MAD relaxed 67 starts, of which 67 kept this phase, and r²SCAN+rVV10 refined 8.", "r²SCAN+rVV10": {"a_b_c_A": [5.226, 5.004, 5.016], "volume_per_cation_site_A3": 32.79, "by_element": {"Si": {"coordination": 4.0, "bond_A": 1.659, "bader_charge_e": 3.32}, "Hf": {"coordination": 6.3, "bond_A": 2.115, "bader_charge_e": 2.74}, "Ti": {"coordination": 5.8, "bond_A": 1.991, "bader_charge_e": 2.37}, "O": {"coordination": 2.9, "bond_A": 2.052, "bader_charge_e": -1.38}}, "rms_shift_from_the_pure_phase_A": 0.29, "share_of_Hf_and_Zr_with_eight_bonds_of_those_that_vacancies_allow": 0.5}, "r²SCAN": {"a_b_c_A": [5.261, 5.013, 5.025]}, "PBEsol": {"a_b_c_A": [5.218, 5.004, 5.015]}, "LDA": {"a_b_c_A": [5.142, 4.965, 4.978]}, "gap_eV": {"r²SCAN+rVV10": 3.35, "r²SCAN": 3.38, "PBEsol": 2.98, "LDA": 2.94, "HSE06": 4.64}, "last_filled_and_first_empty_levels'_shifts_from_the_polar_phase_eV": {"HSE06": [-0.13, -0.23]}}, "non-polar orthorhombic (Pbcn)": {"search": "PET-MAD relaxed 51 starts, of which 51 kept this phase, and r²SCAN+rVV10 refined 2.", "r²SCAN+rVV10": {"a_b_c_A": [5.597, 4.857, 5.119], "volume_per_cation_site_A3": 34.8, "by_element": {"Si": {"coordination": 5.8, "bond_A": 1.827, "bader_charge_e": 3.31}, "Hf": {"coordination": 5.8, "bond_A": 2.077, "bader_charge_e": 2.73}, "Ti": {"coordination": 5.7, "bond_A": 1.964, "bader_charge_e": 2.38}, "O": {"coordination": 2.8, "bond_A": 2.04, "bader_charge_e": -1.38}}}, "r²SCAN": {"a_b_c_A": [5.649, 4.851, 5.143]}, "PBEsol": {"a_b_c_A": [5.607, 4.857, 5.12]}, "gap_eV": {"r²SCAN+rVV10": 3.69, "r²SCAN": 3.61, "PBEsol": 3.3, "HSE06": 5.0}, "last_filled_and_first_empty_levels'_shifts_from_the_polar_phase_eV": {"HSE06": [-0.17, 0.09]}}}, "r²SCAN+rVV10_structure_of_the_polar_phase": {"cell_A": [[10.6, 0.0, 0.0], [0.0, 9.934, 0.0], [0.0, 0.0, 10.044]], "fractional_positions": {"Si": "0.0291 0.9874 0.9995; 0.5220 0.5138 0.5206", "Hf": "0.0217 0.0086 0.4909; 0.9906 0.2271 0.2279; 0.9771 0.2307 0.7476; 0.0133 0.5023 0.0017; 0.0025 0.4949 0.5015; 0.9911 0.7479 0.2442; 0.9917 0.7483 0.7548; 0.2482 0.0168 0.2469; 0.2300 0.0075 0.7590; 0.2850 0.2640 0.0229; 0.2639 0.2494 0.5058; 0.2264 0.5005 0.7519; 0.2670 0.7369 0.9974; 0.2573 0.7376 0.4928; 0.5073 0.0078 0.0112; 0.5073 0.0032 0.4986; 0.5022 0.2784 0.2797; 0.4832 0.2471 0.7461; 0.5245 0.5198 0.9791; 0.4797 0.7307 0.2500; 0.7274 0.9935 0.2486; 0.7199 0.0035 0.7506; 0.7607 0.2448 0.9919; 0.7697 0.2304 0.4862; 0.7358 0.4995 0.2412; 0.7402 0.5111 0.7367; 0.7698 0.7508 0.9978; 0.7758 0.7475 0.5065", "Ti": "0.2141 0.5038 0.2631; 0.4654 0.7545 0.7472", "O": "0.1581 0.1477 0.1221; 0.1170 0.1458 0.3708; 0.1390 0.1425 0.6275; 0.0711 0.0998 0.8732; 0.0773 0.4016 0.1716; 0.1782 0.4111 0.4262; 0.0680 0.3980 0.6715; 0.1775 0.3985 0.9237; 0.1456 0.6410 0.1318; 0.0905 0.6337 0.3790; 0.1420 0.6380 0.6277; 0.1096 0.6382 0.8799; 0.0720 0.9141 0.1525; 0.1760 0.8990 0.4019; 0.0749 0.9009 0.6593; 0.1702 0.8990 0.9256; 0.4104 0.1351 0.1393; 0.3650 0.1251 0.3829; 0.3863 0.1028 0.6330; 0.3416 0.1178 0.8885; 0.3279 0.3727 0.1971; 0.4378 0.3784 0.4471; 0.3176 0.3427 0.6781; 0.4305 0.3571 0.9159; 0.4042 0.6235 0.0977; 0.3229 0.6301 0.3359; 0.4085 0.6125 0.5911; 0.3592 0.6142 0.8527; 0.3304 0.8645 0.1492; 0.4189 0.8487 0.4123; 0.3162 0.8399 0.6697; 0.4241 0.8522 0.9014; 0.6588 0.1250 0.1155; 0.6085 0.1243 0.3701; 0.6335 0.1390 0.6199; 0.5889 0.1353 0.8735; 0.5819 0.3956 0.1402; 0.6728 0.3642 0.3784; 0.5666 0.4103 0.6538; 0.6790 0.4038 0.8979; 0.6476 0.6398 0.1159; 0.5665 0.5889 0.3667; 0.6504 0.6135 0.5849; 0.6075 0.6514 0.8446; 0.5705 0.8938 0.1707; 0.6699 0.8888 0.4209; 0.5640 0.8858 0.6669; 0.6754 0.9080 0.9261; 0.9218 0.0984 0.0790; 0.8662 0.1007 0.3500; 0.8882 0.1014 0.6069; 0.8272 0.1356 0.8420; 0.8339 0.3420 0.1564; 0.9297 0.3363 0.4063; 0.8234 0.3523 0.6449; 0.9282 0.3500 0.9097; 0.8960 0.6083 0.1262; 0.8435 0.6037 0.3771; 0.8971 0.6152 0.6282; 0.8608 0.6172 0.8741; 0.8247 0.8402 0.1736; 0.9302 0.8458 0.4193; 0.8197 0.8426 0.6829; 0.9361 0.8665 0.9290"}}, "notes_on_the_results": {"doubts": ["The cell that is listed as the polar phase is strongly distorted, and lies 32% of the way to the tetragonal phase. The other energies count from it.", "Of two searches for the stress-free monoclinic phase, before any neutral vacancy was added, the less distorted cell was kept, which lay 18% of the way to another phase or variant. The other, at 31%, was 5 meV per formula unit lower in r²SCAN+rVV10.", "The cell that is listed as tetragonal is so only on average. It has distorted with the cell's own period, and only 50% of the Hf and Zr that could have eight bonds keep them. An undistorted tetragonal phase would lie higher.", "In LDA, the Pbcn phase relaxed to a structure nearer to the tetragonal phase. It ended 0.29 Å rms from the pure tetragonal phase, with 0 atoms over 0.7 Å from its sites, and 10% of the way to the polar phase."]}, "run_times": ["one phase's search with PET-MAD, and its r²SCAN+rVV10 relaxations in our DFT code, 20 runs (96 atoms): 182 to 768 s each on 8 vCPUs (AMD EPYC, AMD EPYC 9755, Intel Xeon).", "tighter r²SCAN+rVV10 relaxations of the phases in our DFT code, 15 runs (96 atoms): 69 to 138 s each on 8 vCPUs (AMD EPYC 9755).", "r²SCAN+rVV10 single points in our DFT code, with a search for lower electronic states and Bader charges (96 atoms): 2,739 s on 8 vCPUs (AMD EPYC 9755).", "the phases, bands and saddle relaxed again in r²SCAN, in our DFT code, with steps from PET-MAD (96 atoms): 1,653 s on 8 vCPUs (AMD EPYC 9755).", "tighter r²SCAN relaxations of the phases in our DFT code (96 atoms): 391 s on 8 vCPUs (AMD EPYC 9755).", "r²SCAN single points in our DFT code, with a search for lower electronic states (96 atoms): 866 s on 8 vCPUs (AMD EPYC 9755).", "the phases, bands and saddle relaxed again in PBEsol, in our DFT code, with steps from PET-MAD (96 atoms): 2,623 s on 8 vCPUs (AMD EPYC 9755).", "tighter PBEsol relaxations of the phases in our DFT code (96 atoms): 331 s on 8 vCPUs (AMD EPYC 9755).", "PBEsol single points in our DFT code, with a search for lower electronic states (96 atoms): 228 s on 8 vCPUs (AMD EPYC 9755).", "the phases, bands and saddle relaxed again in LDA, in our DFT code, with steps from PET-MAD (96 atoms): 3,709 s on 8 vCPUs (AMD EPYC 9755).", "tighter LDA relaxations of the phases in our DFT code (96 atoms): 363 s on 8 vCPUs (AMD EPYC 9755).", "LDA single points in our DFT code, with a search for lower electronic states (96 atoms): 292 s on 8 vCPUs (AMD EPYC 9755).", "HSE06 single points in our DFT code, with a search for lower electronic states, 2 runs (96 atoms): 79 to 97 s each on one H100.", "r²SCAN+rVV10 single points in our DFT code, with a search for lower electronic states, 2 runs (96 atoms): 372 to 447 s each on 8 vCPUs (AMD EPYC 9755)."]}